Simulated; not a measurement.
{"formula": "TiVPtZn", "space_group": "F-43m", "property": "optical response and colour of a metal", "method": {"name": "r²SCAN", "program": "dft", "known_error": "In our tests on 21 metals, its reflectance near 633 nm missed the measured one by 4 percentage points in the median, but by 19 to 28 in copper, TiN and AuAl₂, and in an earlier test by 38 in VN."}, "notes": ["The spectrum is that of independent particles, without local fields or spin–orbit coupling. The free electrons' damping isn't calculated, but taken as 0.1 eV. The transitions between bands are smeared by 0.1 eV, and their lifetimes, which would smooth peaks and dips, are left out.", "A reflectance is a flat surface's at normal incidence, and the colour is that of its mirror reflection in daylight. They and ε are means over polarisations. The film is free-standing and has that mean ε, and the sunlight is AM1.5G. The sphere is far smaller than the wavelength, and a value for a range is a mean over photon energy.", "These are the figures of the magnetic order that is given, and can change much with that order. The plasma energy and colour can be far off if the moments are false.", "The remaining notes are on the crystal's structure and ground state.", "r²SCAN can give a metal moments that are too large, or that the real one lacks, and can choose the wrong order."], "caution": "Some of these results are doubtful; see the notes after them.", "structure": {"cell": {"a": 6.167}, "sites": [["Ti", "4a", 0, 0, 0], ["V", "4c", 0.25, 0.25, 0.25], ["Pt", "4d", 0.75, 0.75, 0.75], ["Zn", "4b", 0.5, 0.5, 0.5]], "relaxed_in": "r²SCAN", "starting_structure": "a calculated one from the Alexandria database"}, "values": {"unscreened_plasma_energy_of_free_electrons_eV": null, "lowest_plasmon_eV": null, "interband_onset_eV": null, "reflectance_percent": {"450 nm": 57, "550 nm": 60, "633 nm": 61, "650 nm": 60}, "permittivity_at_633_nm": {"ε1": 22, "ε2": 42}, "interband_ε2": {"0.5 eV": 4.0, "0.75 eV": 4.6, "1 eV": 5.4, "1.25 eV": 7.6, "1.5 eV": 24, "2 eV": 43, "3 eV": 22, "5 eV": 10}, "colour_CIELAB": {"L*": 82, "a*": -1, "b*": 3, "C*": 3}, "sunlight_absorbed_by_an_opaque_piece_percent": 44, "daylight_through_a_10_nm_film_percent": 11, "absorption_of_a_small_sphere_in_water_um2_per_um3": {"400 to 700 nm": 8.7, "700 to 1350 nm": 1.1}, "mean_interband_ε2_from_800_to_2500_nm": 8.0}, "ground_state": {"method": "r²SCAN", "program": "dft", "energy_above_hull_meV_per_atom": 0, "magnetic_order": "ferromagnetic"}, "notes_on_the_results": {"notes": ["In this method it is a semimetal, whose few free carriers depend on how the Fermi level is smeared. Their plasma energy comes out about 0.4 eV, which is too rough to count as a value, and the plasmon gets none either.", "Up to 8 eV, the mean ε₂ of the transitions between bands has local peaks of 43 at 2.0 eV, 13 at 4.5 eV and 9.5 at 5.8 eV. It is already over 1 at 0.3 eV, the lowest energy that is looked at, so no onset is given.", "Between 0.5 and 5 eV, a small sphere of it in water absorbs with its most prominent peak at 4.16 eV, where its cross-section for each volume is 46 μm² per μm³ and ε is −1.7 + 9.3i. The sphere's plasmon needs ε₁ near −3.5 and a small ε₂."]}, "run_times": {"this_property": ["r²SCAN single point with independent-particle optics (4 atoms, 16×16×16 k-mesh, 63 bands, k·p interpolation between the k-points, spin-polarised): 84 s on 4 vCPUs (AMD EPYC)."]}}